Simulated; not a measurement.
{"formula": "HfRhP", "space_group": "P2_1/m", "property": "plasma frequency and Fermi velocity", "method": {"name": "r²SCAN", "program": "The DFT code and BoltzTraP2 26.3.1", "known_error": "In our tests on 28 metals, its plasma frequencies missed the measured ones by 13% in the median and were mostly too high, most of all in the magnets Fe and FeSn, at 1.7 and 2.6 times the measured."}, "notes": ["BoltzTraP2 interpolated the bands from 4236 irreducible k-points. The sums over the Fermi surface are at 300 K, without spin–orbit coupling. The plasma frequency is Drude's, unscreened. All electrons are taken to have one mean free path λ, which isn't calculated. Correlations that make electrons heavier are left out."], "caution": "The crystal's structure or ground state is in some doubt; see the notes after the results.", "values": {"plasma_frequency_eV": 2.27, "rms_fermi_velocity_1e5_m_per_s": 3.35, "resistivity_times_mean_free_path_1e-16_ohm_m2": 34.5, "lowest_plasma_frequency_eV": 1.64, "highest_plasma_frequency_eV": 3.09, "resistivity_times_mean_free_path_along_best_axis_1e-16_ohm_m2": 20.2, "resistivity_times_mean_free_path_along_worst_axis_1e-16_ohm_m2": 58.1}, "structure": {"cell": {"a": 6.437, "b": 3.787, "c": 11.063, "beta": 90.28}, "sites": [["Hf", "2e", 0.0309, 0.25, 0.2103], ["Hf", "2e", 0.5318, 0.25, 0.1196], ["Hf", "2e", 0.6557, 0.25, 0.4208], ["Rh", "2e", 0.0103, 0.25, 0.5929], ["Rh", "2e", 0.1476, 0.25, 0.9575], ["Rh", "2e", 0.6271, 0.25, 0.7066], ["P", "2e", 0.2423, 0.25, 0.4185], ["P", "2e", 0.2642, 0.25, 0.7503], ["P", "2e", 0.7556, 0.25, 0.9159]], "relaxed_in": "r²SCAN", "starting_structure": "a calculated one from the Alexandria database"}, "ground_state": {"method": "r²SCAN", "program": "dft", "energy_above_hull_meV_per_atom": 16, "magnetic_order": "none"}, "notes_on_the_results": {"notes": ["The plasma frequency is 3.09 eV along b, 1.78 at 8° from the normal to the ab plane and 1.64 at 8° from a, with a root mean square of 2.27. On their own k-mesh, these sums have 0.26 states per eV and atom at the Fermi level.", "The resistivity times λ is 20.2 × 10⁻¹⁶ Ω m² along b, 49.4 at 8° from the normal to the ab plane and 58.1 at 8° from a, with a harmonic mean of 34.5.", "The remaining notes are on the crystal's structure and ground state.", "The crystal lies 16 meV per atom above another structure of this formula, one built by analogy with a form of ZrRhP, in space group Pnma."]}, "run_times": {"this_property": ["r²SCAN single point with band energies, 13 runs (18 atoms, 162 k-points): from 22 s (bands at 80 k-points) to 2.0 min (bands at 1,059 k-points) on 16 vCPUs (Intel Xeon), summing to 18 min.", "BoltzTraP2, band interpolation and Boltzmann transport, 4 runs (18 atoms): from 3 s (5 bands, 80 irreducible k-points) to 11 s (6 bands, 1,526 irreducible k-points) on 4 vCPUs (AMD EPYC), summing to 22 s.", "BoltzTraP2, band interpolation and Boltzmann transport (18 atoms, 6 bands, 4,236 irreducible k-points): 42 s on 32 vCPUs (AMD EPYC).", "Together these used 5.1 vCPU-hours."]}}